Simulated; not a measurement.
{"formula": "Ba2SiO4", "space_group": "Pnma", "property": "relaxed structure and ground state", "method": {"name": "r²SCAN", "program": "dft", "in_general": "The crystal is relaxed with density functional theory in a plane-wave PAW code, using r²SCAN, a meta-GGA functional, with spin. DFT starts from a learned potential's guess (PET-MAD or PET-OMat) where that lies near the starting structure, and from the starting structure too where the guess goes far. A few collinear magnetic orders are tried wherever a moment survives, and the relaxation keeps the starting symmetry unless such an order lowers it. All this is at 0 K, for perfectly ordered crystals, without zero-point energy, spin–orbit coupling, a Hubbard U or long-range dispersion forces."}, "values": {"volume_Å3_per_atom": 15.99, "density_g_per_cm3": 5.44, "formation_energy_eV_per_atom": -3.264, "cohesive_energy_eV_per_atom": 6.14, "band_gap_eV": 5.4, "least_direct_gap_eV": 5.4, "magnetic_order": "none"}, "structure": {"cell": {"a": 7.521, "b": 5.802, "c": 10.257}, "sites": [["Ba", "4c", 0.0086, 0.25, 0.1943], ["Ba", "4c", 0.3389, 0.25, 0.9155], ["Si", "4c", 0.272, 0.25, 0.5794], ["O", "4c", 0.194, 0.25, 0.4291], ["O", "4c", 0.4886, 0.25, 0.584], ["O", "8d", 0.1929, 0.0189, 0.6499]], "relaxed_in": "r²SCAN", "starting_structure": "a calculated one from the Materials Project", "before_relaxation": {"space_group": "Pnma", "cell": {"a": 7.559, "b": 5.828, "c": 10.284}, "sites": [["Ba", "4c", 0.0081, 0.25, 0.1937], ["Ba", "4c", 0.3398, 0.25, 0.9149], ["Si", "4c", 0.2717, 0.25, 0.5801], ["O", "4c", 0.1927, 0.25, 0.4303], ["O", "4c", 0.4873, 0.25, 0.5839], ["O", "8d", 0.1935, 0.0198, 0.6509]]}}, "notes_on_the_results": {"notes": ["Relaxed Ba₂SiO₄: space group Pnma, 28 atoms in the primitive cell, 15.99 Å³ per atom, 5.44 g/cm³", "Neighbours: Ba1 has 9 O at 2.68 to 3.11 Å. Ba2 has 10 O at 2.63 to 3.23 Å [1 more O at 3.58 Å]. Si has 4 O (3 at 1.63 and 1 at 1.65 Å) [SiO₄ tetrahedron]. O1 has 1 Si at 1.65 Å and 5 Ba at 2.68 to 3.11 Å. O2 has 1 Si at 1.63 Å and 4 Ba (1 at 2.63, 1 at 2.86 and 2 at 3.11 Å). O3 has 1 Si at 1.63 Å and 5 Ba at 2.70 to 3.23 Å. The shortest Ba–Si distance is 3.26 Å and Ba–Ba 3.79 Å.", "Formation energy: −3.264 eV per atom, from bcc Ba (space group Im-3m), Si (space group Fd-3m) and O₂ molecules.", "Magnetism: no moments survive from a start with parallel spins.", "Band gap (r²SCAN): 5.40 eV, direct, at Γ."]}, "run_times": {"this_calculation": ["r²SCAN single point (28 atoms, 24 k-points, spin-polarised): 72 s on 4 vCPUs (Intel Xeon).", "r²SCAN single point (28 atoms, 90 k-points): 16 s on 16 vCPUs (AMD EPYC).", "r²SCAN relaxation (28 atoms, 24 k-points, 6 steps): 45 s on 16 vCPUs (AMD EPYC).", "r²SCAN single point with band energies, 2 runs (28 atoms, 24 k-points): 17 s (bands at 14 k-points) and 31 s (bands at 57 k-points) on 16 vCPUs (Intel Xeon).", "Together these used 34 vCPU-minutes."]}}